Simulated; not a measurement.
{"formula": "LiCrGe2O6", "space_group": "P2_1/c", "property": "the elastic constants, and the bulk, shear and Young's moduli", "method": {"name": "small strains, starting from the crystal as relaxed in r²SCAN+U (U = 1 eV on Cr)", "program": "our DFT code", "run_in": "r²SCAN+U", "as_run": ["Our DFT code strained the relaxed crystal, in r²SCAN+U."], "in_general": "The cell is strained slightly along each independent direction, its atoms are relaxed, and the elastic constants are read from the stresses, in the ground state's own method and magnetic order. The moduli are Hill's means for a dense polycrystal at 0 K. They say how a perfect crystal gives at first, and nothing of when it yields or breaks. Our DFT code, VASP or ABINIT gives the forces and stresses, and our own scripts fit the constants to them. Outside our DFT code they also relax the atoms, and they correct VASP's stress for its cutoff."}, "notes": ["Our DFT code strained the relaxed crystal, in r²SCAN+U."], "values": {"bulk_modulus_in_GPa": 110, "shear_modulus_in_GPa": 64, "Young's_modulus_in_GPa": 161}, "structure": {"cell": {"a": 9.528, "b": 8.738, "c": 5.349, "beta": 103}, "sites": [["Li", "4e", 0.2439, 0.0097, 0.461], ["Cr", "4e", 0.2486, 0.6593, 0.4599], ["Ge", "4e", 0.0548, 0.1588, 0.8259], ["Ge", "4e", 0.4527, 0.1558, 0.2284], ["O", "4e", 0.1126, 0.1863, 0.1603], ["O", "4e", 0.133, 0.5048, 0.2428], ["O", "4e", 0.1359, 0.6679, 0.7403], ["O", "4e", 0.3575, 0.6667, 0.1823], ["O", "4e", 0.3817, 0.2079, 0.4939], ["O", "4e", 0.3855, 0.5257, 0.6713]], "relaxed_in": "r²SCAN+U (U = 1 eV on Cr)", "starting_structure": "a measured one from the Crystallography Open Database"}, "notes_on_the_results": {"notes": ["Elastic constants in GPa (atoms relaxed under strains of about 1%, x along a and y in the plane of a and b): C₁₁ = 203, C₁₂ = 85.2, C₁₃ = 69.5, C₂₂ = 181, C₂₃ = 62.3, C₃₃ = 178, C₄₄ = 63.7, C₅₅ = 72.1, C₆₆ = 73.2, C₁₅ = 6.7, C₂₅ = 1.4, C₃₅ = −10.7, C₄₆ = 2.1.", "A polycrystal, by Hill's mean: bulk modulus 110 GPa, shear modulus 64.1 GPa, Young's modulus 161 GPa, Poisson's ratio 0.26."]}, "run_times": {"this_calculation": ["Our DFT code, r²SCAN+U relaxation in a fixed cell for the elastic constants, 9 runs (40 atoms, 54 k-points, spin-polarised): from 62 s (6 steps) to 3.3 min (5 steps) on 16 vCPUs, summing to 17 min."]}}